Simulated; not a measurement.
{"formula": "IrS2", "space_group": "Pnma", "property": "relaxed structure and ground state", "method": {"name": "vdW-DF-cx", "program": "VASP 6.6.1", "in_general": "The crystal is relaxed with density functional theory in VASP, a plane-wave PAW code, using vdW-DF-cx, a nonlocal van der Waals functional, with spin. DFT starts from a learned potential's guess (PET-MAD or PET-OMat) where that lies near the starting structure, and from the starting structure too where the guess goes far. A few collinear magnetic orders are tried wherever a moment survives, and the relaxation keeps the starting symmetry unless such an order lowers it. All this is at 0 K, for perfectly ordered crystals, without zero-point energy, spin–orbit coupling or a Hubbard U. VASP gives the energies, forces and stresses, and our own optimiser moves the atoms and the cell, with the stress corrected for the finite cutoff."}, "values": {"volume_Å3_per_atom": 16.62, "density_g_per_cm3": 8.54, "formation_energy_eV_per_atom": -0.481, "band_gap_eV": 0.51, "least_direct_gap_eV": 0.63, "magnetic_order": "none"}, "structure": {"cell": {"a": 19.814, "b": 3.579, "c": 5.625}, "sites": [["Ir", "4c", 0.0774, 0.25, 0.0738], ["Ir", "4c", 0.3042, 0.25, 0.0618], ["S", "4c", 0.1226, 0.25, 0.4567], ["S", "4c", 0.263, 0.25, 0.6816], ["S", "4c", 0.3594, 0.25, 0.4373], ["S", "4c", 0.4916, 0.25, 0.7264]], "relaxed_in": "vdW-DF-cx", "starting_structure": "a measured one from the Crystallography Open Database", "before_relaxation": {"space_group": "Pnma", "cell": {"a": 19.791, "b": 3.567, "c": 5.624}, "sites": [["Ir", "4c", 0.0769, 0.25, 0.076], ["Ir", "4c", 0.3038, 0.25, 0.0599], ["S", "4c", 0.1247, 0.25, 0.4531], ["S", "4c", 0.2631, 0.25, 0.672], ["S", "4c", 0.3585, 0.25, 0.4388], ["S", "4c", 0.4908, 0.25, 0.727]]}}, "measured": ["Measured at an unlisted temperature: a = 19.791 Å, b = 3.567 Å and c = 5.624 Å (Jobic et al., Journal of Solid State Chemistry 89, 315, 1990; COD 1538595). The relaxed volume is 0.5% larger. In the measured cell, the relaxed fractional coordinates put every atom within 0.06 Å of its measured place."], "notes_on_the_results": {"notes": ["Relaxed IrS₂: space group Pnma, 24 atoms in the primitive cell, 16.62 Å³ per atom, 8.54 g/cm³", "Neighbours: Ir1 has 6 S at 2.32 to 2.41 Å [IrS₆ octahedron, angles 81 to 101°]. Ir2 has 6 S (1 at 2.29, 2 at 2.33 and 3 at 2.38 Å) [IrS₆ octahedron, angles 81 to 100°]. S1 has 3 Ir (1 at 2.33 and 2 at 2.38 Å). S2 has 3 Ir (1 at 2.29 and 2 at 2.33 Å) and 1 S at 2.35 Å. S3 has 3 Ir (2 at 2.32 and 1 at 2.38 Å) and 1 S at 2.35 Å. S4 has 3 Ir (1 at 2.40 and 2 at 2.41 Å). The shortest Ir–Ir distance is 3.58 Å.", "Formation energy: −0.481 eV per atom, from fcc Ir (space group Fm-3m) and orthorhombic S₈ (space group Fddd).", "Magnetism: no moments survive from a start with parallel spins.", "Band gap (vdW-DF-cx): 0.51 eV, indirect, from a point near k = (0.08, 0.15, 0.15) to a point near k = (0, 0.01, 0.11). At their nearest, the two edges' k-points lie 0.26 Å⁻¹ apart. The least direct gap is 0.63 eV, at a point near k = (0, 0, 0.11). Here k is in the reciprocal axes of the conventional cell."]}, "run_times": {"this_calculation": ["VASP, vdW-DF-cx single point, 3 runs (24 atoms): from 71 s (18 k-points, spin-polarised, light settings) to 2.9 min (96 k-points) on 32 vCPUs (AMD EPYC), summing to 6.0 min.", "The learned potential PET-OMat, finite-difference Hessian to precondition DFT's relaxation (24 atoms): 8 s on 4 vCPUs (AMD EPYC).", "VASP, vdW-DF-cx relaxation (24 atoms, 24 k-points, 4 steps): 3.5 min on 32 vCPUs (AMD EPYC).", "VASP, vdW-DF-cx single point with band energies (24 atoms, 48 k-points, bands at 131 k-points): 43 min on 32 vCPUs (AMD EPYC).", "Together these used 28 vCPU-hours."]}}